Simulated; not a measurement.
{"formula": "TlNiInBr6", "space_group": "P312", "property": "effective masses", "method": {"name": "r²SCAN+U+rVV10 without spin–orbit coupling or phonons, as the bare bands' conductivity masses, averaged over each edge's carriers at 300 K", "program": "The DFT code and BoltzTraP2 26.3.1"}, "notes": ["A carrier's mass is the harmonic mean over directions.", "The distance to the next band is the least at one k-point, among the states within 0.1 eV of the edge.", "The masses are averaged over magnetic domains.", "Spin–orbit coupling on its heavy atoms can change the masses markedly.", "The moments are held in their order, which a real crystal may have lost at 300 K. Another order, even of nearly the same energy, can halve or double a heavy mass.", "These masses can depend strongly on the U, and with the same U two codes differed by a quarter in one of our tests. Real carriers in such a crystal may hop as small polarons, which are left out.", "The remaining notes are on the crystal's structure and ground state.", "In our tests on five chlorides and bromides, the gap in r²SCAN with a U was up to 1.5 eV too narrow.", "r²SCAN+U+rVV10 can choose the wrong magnetic order, or give one to a crystal that really has none."], "caution": "Some of these results are doubtful; see the notes after them.", "values": {"electron_mass_mₑ": 5.7, "electron_masses_by_direction_mₑ": {"in the ab plane": 6.2, "along c": 5.0}, "electron_density_of_states_mass_mₑ": 5.8, "effective_density_of_conduction_states_at_300_K_per_cm3": 3.5e+20, "distance_to_the_next_conduction_band_of_its_spin_eV": 0.0, "hole_mass_mₑ": 0.97, "hole_masses_by_direction_mₑ": {"in the ab plane": 1.4, "along c": 0.62}, "hole_density_of_states_mass_mₑ": 1.5, "effective_density_of_valence_states_at_300_K_per_cm3": 4.7e+19, "distance_to_the_next_valence_band_of_its_spin_eV": 0.13}, "structure": {"cell": {"a": 6.767, "c": 7.184}, "sites": [["Tl", "1a", 0, 0, 0], ["Ni", "1d", "1/3", "2/3", 0.5], ["In", "1f", "2/3", "1/3", 0.5], ["Br", "6l", 0.0133, 0.3741, 0.7098]], "relaxed_in": "r²SCAN+U+rVV10 (U = 2.4 eV on Ni)", "starting_structure": "a calculated one from the Alexandria database"}, "ground_state": {"method": "r²SCAN+U+rVV10", "program": "dft", "energy_above_hull_meV_per_atom": 41, "magnetic_order": "antiferromagnetic"}, "notes_on_the_results": {"notes": ["The magnetic cell is twice as large as the crystal's primitive cell. That folds the bands, so the next band can be the same one, brought from another wavevector."], "on_the_method": {"known_error": "We have no test on magnets or on bands as narrow as its electrons', whose masses depend strongly on the functional and the U, and whose real carriers often hop as small polarons."}}, "run_times": {"this_property": ["r²SCAN+U+rVV10 single point with band energies, 6 runs (18 atoms, 96 k-points, spin-polarised): from 20 s (bands at 33 k-points) to 3.7 min (bands at 320 k-points) on 16 vCPUs, summing to 14 min.", "BoltzTraP2, band interpolation and Boltzmann transport (18 atoms, 10 bands, 473 irreducible k-points): 3 s on 4 vCPUs (AMD EPYC).", "Together these used 3.6 vCPU-hours."]}}